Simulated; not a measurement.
{"formula": "PbO", "space_group": "P4/nmm", "property": "point defect", "of": {"defect": "O vacancy"}, "method": {"name": "DD-RSH-CAM supercell at one k-point, with the atoms relaxed from where r²SCAN+rVV10 left them after a search in PBEsol, and corrected for its size, with r²SCAN+rVV10's changes of energy in a larger supercell of 100 atoms", "program": "VASP 6.6.1, with our DFT code for the band gap and the permittivities, and pydefect 0.10.1 for the correction", "known_error": "Seven anion vacancies' levels were 0.2 eV from measured ones on average; those tests had no larger supercell and no relaxation in the hybrid."}, "notes": ["Charges from +2 to 0 were calculated, in a supercell of 48 atoms whose images lie 10.2 Å apart. There, at one mean-value k-point, away from Γ, VASP relaxed six defect structures with PBEsol, and then, with r²SCAN+rVV10, the best at each charge that the defect held. A relaxation stops, often at its first step in the second functional, once it is predicted to gain under 4 meV more in the first or 8 meV in the second, and that gain is counted. One that runs out of steps may have up to 50 meV left. The size correction (after Kumagai and Oba) uses a static permittivity of 8.5 to 19.5 by axis.", "In our tests on nine oxides of Zn, Cd or main-group metals, DD-RSH-CAM's gap was always wider than the measured one, by 0.7 eV on average. So this gap may be too wide, and levels may lie nearer one edge or both than is given.", "The remaining notes are on the crystal's structure and ground state.", "The gap in r²SCAN+rVV10 is typically 20 to 30% too narrow, by our tests."], "caution": "Some of these results are doubtful; see the notes after them.", "values": {"host_band_gap_eV": 2.37, "stable_charges": [2, 0], "further_charges_may_be_stable": true, "transition_levels": [{"charges": "+2/0", "above_valence_band_eV": 1.7, "below_conduction_band_eV": 0.67}]}, "structure": {"origin_choice": 2, "cell": {"a": 3.979, "c": 5.012}, "sites": [["Pb", "2c", 0.25, 0.25, 0.2363], ["O", "2a", 0.75, 0.25, 0]], "relaxed_in": "r²SCAN+rVV10", "starting_structure": "a measured one from the Crystallography Open Database"}, "ground_state": {"method": "r²SCAN+rVV10", "program": "our DFT code", "energy_above_hull_meV_per_atom": 0, "magnetic_order": "none"}, "notes_on_the_results": {"notes": ["VASP then relaxed the perfect cell and three of the defect's structures in DD-RSH-CAM, on the same lattice but without dispersion forces. The perfect cell's atoms moved by up to 0.04 Å, which gained 0.32 eV, and the defect's structures were given the same moves beforehand. The valence-band top is the perfect cell's highest level, moved by r²SCAN's step from its k-point to the true top. The gap of 2.37 eV is DD-RSH-CAM's by our DFT code on r²SCAN's structure, plus the 0.16 eV by which relaxing widened it at the cell's k-point. These values leave out spin–orbit coupling, which narrows the ground state's gap by 0.05 eV. DD-RSH-CAM's share of exact exchange falls from 100% at short range to 17% at long range, which is the inverse of the crystal's electronic permittivity, and is half way between at 0.4 Å.", "With r²SCAN+rVV10, VASP also relaxed the states that are stable or nearly so in a larger supercell, of 100 atoms whose images lie 12.9 Å apart, and corrected them likewise. That changed their energies by +0.03 eV at +2, −0.04 eV at +1 and −0.09 eV at 0. DD-RSH-CAM wasn't run in that cell, and its energies at those charges are given the same changes.", "As the Fermi level rises through the gap, the defect's charge goes from +2 to 0. (+2/0) lies 1.70 eV above the valence-band top and 0.67 eV below the conduction-band bottom. It takes more than one electron at once, but there the charge +1 lies 0.06 eV higher, so near that a negative U isn't shown. No negative state was found to be stable in the gap.", "Counting from the valence-band top, the study from r²SCAN+rVV10's energies, in HSE06's gap of 1.9 eV, has (+2/0) at 1.35 eV. That puts (+2/0) 0.54 eV below HSE06's conduction-band bottom.", "At a charge of +2, its 4 nearest Pb (at first 2.30 Å away) move about 0.2 Å outwards. At a charge of 0, its 4 nearest Pb (at first 2.30 Å away) move about 0.05 Å inwards.", "The defect's own relaxation in DD-RSH-CAM gained 0.04 eV at +2, 0.05 eV at +1 and 0.04 eV at 0.", "The following capture's numbers are only for information, and aren't settled, since one of its two states isn't counted as stable. At a charge of 0 the defect can capture a hole from the valence-band top, which frees 1.64 eV. The atoms then move, by 4.2 amu^½ Å in mass-weighted distance, and give 0.57 eV to phonons, so the emission peaks at 1.07 eV. Of that relaxation, 0.21 eV is the correction for the cell's size, mostly for the ions' polarisation beyond it. The motion and its forces are only those within the cell. By the forces that set off that motion, the phonons' mean energy is 34 meV, and so the Huang–Rhys factor is 17. That makes the band 0.33 eV wide at half its height in the cold, and 0.43 eV at 300 K. The two states' parabolas cross 0.50 eV up, which is the classical barrier to capture without light. Any error in DD-RSH-CAM's gap passes into these energies. This capture is at the level (+1/0), 1.64 eV above the valence-band top and 0.73 eV below the conduction-band bottom. That isn't among the levels above, since the state at a charge of +1 misses being stable by 0.06 eV where it comes nearest. In that state, with one unpaired electron and 72% of the atoms' spin on four Pb and four O, its 4 nearest Pb (at first 2.30 Å away) move about 0.05 Å outwards.", "No run was made at a negative charge, since the search stops where PBEsol shows no level of the defect's own for more electrons, so such a state isn't ruled out."]}, "run_times": {"this_property": ["Our DFT code, r²SCAN DFPT permittivity and Born charges with their ground state (4 atoms, 192 k-points, further k-points of its own for the field's response): 17 s on 4 vCPUs (Intel Xeon Platinum 8259CL).", "Our DFT code, RPA@r²SCAN dielectric matrix at one q-point with its ground state (4 atoms, 4 k-points, 712 empty bands, 150 eV screening cutoff): 4 s on 4 vCPUs (AMD EPYC).", "Our DFT code, DD-RSH-CAM single point (4 atoms, 216 k-points): 20 s on 16 vCPUs (AMD EPYC).", "Our DFT code, DD-RSH-CAM's screened stand-in single point with band energies (4 atoms, 216 k-points, bands at 1 k-point): 31 s on 16 vCPUs (AMD EPYC).", "Our DFT code, r²SCAN single point, 2 runs (4 atoms): 4 s (108 k-points) and 4 s (490 k-points) on 4 vCPUs (Intel Xeon).", "Our DFT code, r²SCAN single point with band energies, 3 runs (4 atoms): from 3 s (108 k-points, bands at 89 k-points) to 5 s (216 k-points, bands at 4 k-points) on 4 vCPUs, summing to 12 s.", "Our DFT code, HSE06 single point with band energies (4 atoms, 108 k-points, bands at 1 k-point): 11 s on 16 vCPUs (AMD EPYC).", "Our DFT code, r²SCAN DFPT Γ-point phonons, permittivity and Born charges with their ground state (4 atoms, 192 k-points, further k-points of its own for the field's response): 22 s on 4 vCPUs (AMD EPYC).", "pydefect, finite-size charge corrections, 12 runs: 2 to 3 s each on 4 vCPUs, summing to 29 s.", "Its runs, timed or not, include those on the perfect crystal, and the semilocal search for the defect's structures."]}}